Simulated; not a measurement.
{"formula": "Cs3Na2LaF9", "space_group": "P-3m1", "property": "magnetic ground state among collinear orders", "method": {"name": "r²SCAN", "program": "dft", "known_error": "On oxides and halides that come out as metals without a U in our tests, it told rightly whether a magnet has a net moment or is an antiferromagnet in 25 of 44, and gave moments to 32 of 38 that have no magnetic order. Its competing phases and elements may have used any of our builds. Put on one zero, their energies agreed within 0.13 meV per atom in nine of ten, but about one magnetic run in fifty ended in another state."}, "notes": ["The moments are spins alone, and a site's is that within a sphere whose radius is about 0.4 of its atom's shortest bond.", "A label such as F1 counts that element's sites, in the structure's order.", "r²SCAN can give a metal moments that are too large, or that the real one lacks, and can choose the wrong order."], "caution": "Some of these results are doubtful; see the notes after them.", "structure": {"cell": {"a": 6.43, "c": 8.1}, "sites": [["Cs", "1a", 0, 0, 0], ["Cs", "2d", "1/3", "2/3", 0.3084], ["Na", "2d", "1/3", "2/3", 0.8271], ["La", "1b", 0, 0, 0.5], ["F", "3e", 0.5, 0, 0], ["F", "6i", 0.1665, 0.8335, 0.6707]], "relaxed_in": "r²SCAN", "starting_structure": "a calculated one from the Alexandria database"}, "values": {"magnetic_order": "ferromagnetic", "kind_of_order_is_decided_in_this_method": false, "net_moment_μB_per_formula_unit": 1.0, "magnetisation_T": 0.04, "site_moments_μB": {"F1": 0.31}, "spin_polarisation_at_fermi_level_percent": -94, "whole_band_gap_of_the_insulating_spin_eV": 7.68, "list_of_orders": [{"order": "spins opposed in 1/3 of the F1–F1 pairs at 3.21 Å, 2/3 at 5.55 Å and all at 8.15 Å", "energy_meV_per_magnetic_atom": -9.9}, {"order": "spins opposed in 2/3 of the F1–F1 pairs at 3.21 Å, 2/3 at 5.55 Å and none at 8.15 Å", "energy_meV_per_magnetic_atom": -9.3}, {"order": "parallel spins", "energy_meV_per_magnetic_atom": 0}, {"order": "spins opposed in none of the F1–F1 pairs at 3.21 Å, none at 5.55 Å and all at 8.15 Å", "energy_meV_per_magnetic_atom": 0.3}]}, "ground_state": {"method": "r²SCAN", "program": "dft", "energy_above_hull_meV_per_atom": 55}, "notes_on_the_results": {"notes": ["By their coarse meshes of k-points, the list's energies can be several meV off.", "The polarisation is averaged over about 0.1 eV, and is negative since it favours the minority spin.", "The magnetic order is undecided, since the lowest states are too close to rank with confidence. One of them has opposed spins and no net moment, and the values are for another.", "This is the lowest state found from six collinear starts. The list's distances and energies, per magnetic atom, are from rougher runs with fewer k-points, on the structure to which parallel spins first relaxed. With the two compared states relaxed and with the full k-points, the best other state lies 1.4 meV per magnetic atom higher. The list leaves out further states, from +4.1 up. The atoms that count as magnetic here are 1/3 of the F.", "Parallel spins gain 13.9 meV per magnetic atom by a distortion that changes the crystal's symmetry, to which an opposed order led, and the comparison allows for that.", "A distortion to a lower symmetry strains the crystal by up to 1.3% and shifts atoms by up to 0.03 Å, which is averaged out in the structure that is given.", "The ground state's Fermi level lies about 0.2 eV below a gap of about 7.3 eV, with 1 hole between them for every 15 atoms. It is a half-metal, with its gap in the majority spin. The polarisation's average reaches an edge of that gap, so the polarisation isn't a half-metal's 100% in the other spin, and the crystal may only be near one. The crystal's carriers and moments are those of holes in its anions' p bands. A functional without exact exchange spreads such holes too far, and so can a hybrid on the same symmetric structure. A real crystal would probably trap them, on single anions or in bonds between two, and not be a magnetic metal."]}}